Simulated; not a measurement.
{"formula": "KTaP2O6(P2O7)", "space_group": "P2_12_12_1", "property": "point defect", "of": {"defect": "Mo on Ta's site"}, "method": {"name": "r²SCAN supercell at one k-point, searched from several starting structures in PBEsol, corrected for its size, and set against HSE06's band edges", "program": "VASP 6.6.1, with our DFT code for the band edges and the permittivity, and pydefect 0.10.1 for the correction"}, "notes": ["Charges from +1 to −3 were calculated, in a supercell of 152 atoms whose images lie 11.0 Å apart. There, at one mean-value k-point, away from Γ, VASP relaxed 20 defect structures with PBEsol, and then, with r²SCAN, the best at each charge that the defect held. A relaxation stops, often at its first step in the second functional, once it is predicted to gain under 4 meV more in the first or 8 meV in the second, and that gain is counted. One that runs out of steps may have up to 50 meV left. The size correction (after Kumagai and Oba) uses a static permittivity of 6.5 to 8.0 by axis.", "The band edges are HSE06's, by our DFT code, 5.4 eV apart. Aligned by the mean electrostatic potential, HSE06's valence-band top lies 0.82 eV below r²SCAN's, and its conduction-band bottom 0.31 eV above r²SCAN's, whose gap is 4.29 eV with the supercell's settings. These values leave out spin–orbit coupling, which narrows the ground state's gap by 0.11 eV. Unless it is said below, a deep level stays put while those edges move, so its depth changes by that edge's shift.", "Each charge's spin was chosen at a k-point that splits degenerate levels, and in PBEsol unless another came close there, so a higher one may be the true one. Only the nearest neighbours are listed, so longer bonds may be left out.", "The remaining notes are on the crystal's structure and ground state.", "In a wide-gap oxide of Ti, V, Nb, Ta, Mo or W, the gap in r²SCAN is typically 0 to 15% below the measured edge of absorption, by our tests.", "With spin–orbit coupling a gap in r²SCAN is usually too narrow, so it needn't be nearer the real one than the gap without."], "caution": "Some of these results are doubtful; see the notes after them.", "structure": {"cell": {"a": 7.072, "b": 8.453, "c": 17.972}, "sites": [["K", "4a", 0.2402, 0.2006, 0.024], ["Ta", "4a", 0.2273, 0.7812, 0.7906], ["P", "4a", 0.0587, 0.7868, 0.073], ["P", "4a", 0.0803, 0.3921, 0.5729], ["P", "4a", 0.0992, 0.8418, 0.3207], ["P", "4a", 0.0984, 0.4005, 0.8344], ["O", "4a", 0.0083, 0.2688, 0.5119], ["O", "4a", 0.0052, 0.8328, 0.8542], ["O", "4a", 0.042, 0.557, 0.5543], ["O", "4a", 0.0523, 0.8414, 0.4], ["O", "4a", 0.0683, 0.3005, 0.2317], ["O", "4a", 0.0833, 0.8321, 0.7022], ["O", "4a", 0.0989, 0.399, 0.9158], ["O", "4a", 0.1168, 0.2394, 0.3828], ["O", "4a", 0.1346, 0.563, 0.7976], ["O", "4a", 0.15, 0.9361, 0.0919], ["O", "4a", 0.185, 0.9974, 0.2905], ["O", "4a", 0.1978, 0.6384, 0.0787], ["O", "4a", 0.2436, 0.7075, 0.2961]], "relaxed_in": "r²SCAN", "starting_structure": "a calculated one from the Materials Project"}, "values": {"stable_charges": null, "transition_levels": null, "formation_energy_with_fermi_level_at_valence_band_top_eV": null, "formation_energy_with_fermi_level_in_mid_gap_eV": null}, "ground_state": {"method": "r²SCAN", "program": "our DFT code", "energy_above_hull_meV_per_atom": 0, "magnetic_order": "none"}, "notes_on_the_results": {"notes": ["The defect's levels aren't settled, since at a charge of −2 and −3 a run didn't finish or didn't settle.", "The study goes on without counting those runs of the defect, so none of the numbers below is settled. That leaves no calculated state at a charge of −3, though one there may be stable. It may lie far lower, so any formation energy below may be far too high, and any charge beyond those that were calculated is a guess. As the Fermi level rises through the gap, the defect's charge goes from +1 to 0, then −1, then −2. (+1/0) lies 2.37 eV above the valence-band top and 3.07 eV below the conduction-band bottom. (0/−1) lies 3.45 eV above the valence-band top and 1.99 eV below the conduction-band bottom. (−1/−2) lies 4.72 eV above the valence-band top and 0.71 eV below the conduction-band bottom. A missing state could only deepen the donor level.", "At a charge of +1, it has 6 O at 1.86 to 1.94 Å, where Ta had 6 O at 1.92 to 2.00 Å. At a charge of 0, with one unpaired electron and 82% of the atoms' spin on one Mo, it has 6 O at 1.91 to 2.01 Å, where Ta had 6 O at 1.92 to 2.00 Å. At a charge of −1, with two unpaired electrons and 92% of the atoms' spin on one Mo, it has 6 O at 1.96 to 2.09 Å, where Ta had 6 O at 1.92 to 2.00 Å. At a charge of −2, with three unpaired electrons and 93% of the atoms' spin on one Mo, it has 6 O at 2.06 to 2.12 Å, where Ta had 6 O at 1.92 to 2.00 Å.", "Formation energy, not settled: 0.25 eV with the Fermi level in mid-gap (−2.11 eV at the valence-band top and −2.45 eV at the conduction-band bottom), under the conditions of growth that favour the defect most, with chemical potentials, counted from the elements at 0 K, of −3.23 eV for Mo and −7.53 eV for Ta, in equilibrium with solid K₂P₄O₁₁ from our own calculations and solid Mo₂P₄O₁₅ from the Materials Project. Where the energy is below zero, the defect would form until it had moved the Fermi level.", "At a charge of +1 the defect can capture an electron from the conduction-band bottom, which frees 3.07 eV. Its luminescence isn't settled, since its levels aren't, so these numbers are only for information. The atoms then move, by 2.0 amu^½ Å in mass-weighted distance, and give 0.99 eV to phonons, so the emission peaks at 2.08 eV. Of that relaxation, 0.32 eV is the correction for the cell's size, mostly for the ions' polarisation beyond it. The motion and its forces are only those within the cell. By the forces that set off that motion, the phonons' mean energy is 110 meV, and so the Huang–Rhys factor is 9.0. That makes the band 0.78 eV wide at half its height in the cold, and 0.79 eV at 300 K. The two states' parabolas cross 1.1 eV up, which is the classical barrier to capture without light. Any error in HSE06's gap passes into these energies.", "At a charge of −2 and −3 at least one starting structure didn't settle, or rearranged the whole cell, and is left out. Where Mo has a partly filled d or f shell, its levels are less sure, since r²SCAN misplaces such a shell.", "The remaining notes are on the crystal's structure and ground state.", "The ground state's band edges weren't searched for again with spin–orbit coupling, so its gap with that may be too wide."], "on_the_method": {"known_error": "Twenty donors' levels were 0.15 eV from measured ones on average, but the seven deeper than 0.1 eV were 0.4 off and the worst 1.4; formation energies were 0.5 eV off for Schottky and Frenkel pairs, nearly all in halides, and a like calculation of neutral oxygen vacancies was 0.8 eV off."}}, "run_times": {"this_property": ["Our DFT code, HSE06 single point with band energies (76 atoms, 9 k-points, bands at 1 k-point): 7.1 min on 32 vCPUs (AMD EPYC).", "Our DFT code, r²SCAN single point with band energies (76 atoms, 16 k-points, bands at 4 k-points): 94 s on 16 vCPUs (Intel Xeon).", "Our DFT code, r²SCAN DFPT Γ-point phonons, permittivity and Born charges with their ground state (76 atoms, 8 k-points, further k-points of its own for the field's response): 23 min on 16 vCPUs (Intel Xeon).", "pydefect, finite-size charge corrections, 16 runs: 2 to 3 s each on 4 vCPUs, summing to 35 s.", "Its runs, timed or not, include those on the perfect crystal, and any on an element, but not those behind its hull of competing phases."]}}